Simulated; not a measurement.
{"formula": "CaScAu4Al2", "space_group": "R-3m", "property": "electric field gradients and quadrupole couplings", "method": {"name": "r²SCAN", "program": "dft", "known_error": "These runs use's own PAW data, which differ from the ground state's."}, "notes": ["The gradients are for atoms at rest. Vzz is the tensor's principal value of largest size. A coupling is the size of eQVzz/h, for the isotope's tabulated quadrupole moment Q (Stone, IAEA, INDC(NDS)-0833, 2021). A site's number counts its element's sites in the structure's order.", "Spin–orbit coupling is left out, which can move the gradients at and beside Au. In our tests it moved some heavy elements' by next to nothing, and Bi's in Bi₂Se₃ by over half."], "caution": "Some of these results are doubtful; see the notes after them.", "values": {"sites": {"Ca": {"Vzz_1e21_V_per_m2": -0.55, "asymmetry": 0.0, "isotope": "43Ca", "quadrupole_coupling_size_MHz": 0.548, "highest_NQR_line_MHz": 0.117}, "Sc": {"Vzz_1e21_V_per_m2": -0.99, "asymmetry": 0.0, "isotope": "45Sc", "quadrupole_coupling_size_MHz": 5.27, "highest_NQR_line_MHz": 1.13}, "Au1": {"Vzz_1e21_V_per_m2": 13.1, "asymmetry": 0.0, "Vzz_axis": "along c", "isotope": "197Au", "quadrupole_coupling_size_MHz": 173, "highest_NQR_line_MHz": 86.3}, "Au2": {"Vzz_1e21_V_per_m2": 22.3, "asymmetry": 0.0, "Vzz_axis": "along c (towards a neighbouring Sc)", "isotope": "197Au", "quadrupole_coupling_size_MHz": 294, "highest_NQR_line_MHz": 147}, "Al": {"Vzz_1e21_V_per_m2": 2.66, "asymmetry": 0.0, "isotope": "27Al", "quadrupole_coupling_size_MHz": 9.43, "highest_NQR_line_MHz": 2.83}}}, "structure": {"cell": {"a": 4.52, "c": 26.108}, "sites": [["Ca", "3a", 0, 0, 0], ["Sc", "3b", 0, 0, 0.5], ["Au", "6c", 0, 0, 0.1204], ["Au", "6c", 0, 0, 0.3951], ["Al", "6c", 0, 0, 0.241]], "relaxed_in": "r²SCAN", "starting_structure": "a calculated one from the Alexandria database"}, "ground_state": {"method": "r²SCAN", "program": "dft", "energy_above_hull_meV_per_atom": 84, "magnetic_order": "none"}, "notes_on_the_results": {"notes": ["By Löwdin's projections in the DFT code, Au1's d orbitals hold 9.62 electrons, and dxy + dx²−y² − (dxz + dyz)/2 − dz² is −0.05, with z along the axis of Vzz; Au2's d orbitals hold 9.64 electrons, and dxy + dx²−y² − (dxz + dyz)/2 − dz² is −0.01, with z along the axis of Vzz. These counts move charge from anions to cations, so they compare only between sites with like neighbours, and to about 0.03 electron. A positive imbalance makes Vzz more positive, but uneven p orbitals, which aren't counted, often outweigh it.", "The gradient at Au1 and Au2 is less sure than the known error says. Those of linear gold(I) were 11 to 38% too small, and those of square-planar gold(III) up to 1.9 mm/s off, most of all where the measured one is near zero.", "At Ca, Sc and Al, a coarser mesh of k-points may change the gradient by up to a quarter, or by 0.04 × 10²¹ V/m² where it is small."]}, "run_times": {"this_property": ["r²SCAN single point with electric field gradients (8 atoms, 2,916 k-points): 1.9 min on 4 vCPUs (Intel Xeon).", "r²SCAN single point with electric field gradients on a coarser k-mesh as a check (8 atoms, 1,372 k-points): 35 s on 4 vCPUs (Intel Xeon).", "r²SCAN single point (8 atoms, 722 k-points): 25 s on 4 vCPUs (Intel Xeon).", "Together these used 11 vCPU-minutes."]}}